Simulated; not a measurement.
{"formula": "Pt3Sn", "space_group": "P6_3/mmc", "property": "optical response and colour of a metal", "method": {"name": "r²SCAN", "program": "dft", "known_error": "In our tests on 21 metals, its reflectance near 633 nm missed the measured one by 4 percentage points in the median, but by 19 to 28 in copper, TiN and AuAl₂, and in an earlier test by 38 in VN."}, "notes": ["The spectrum is that of independent particles, without local fields or spin–orbit coupling. The free electrons' damping isn't calculated, but taken as 0.1 eV. The transitions between bands are smeared by 0.1 eV, and their lifetimes, which would smooth peaks and dips, are left out.", "A reflectance is a flat surface's at normal incidence, and the colour is that of its mirror reflection in daylight. They and ε are means over polarisations. The film is free-standing and has that mean ε, and the sunlight is AM1.5G. The sphere is far smaller than the wavelength, and a value for a range is a mean over photon energy.", "The lowest plasmon is taken as the first energy at which ε₁ rises through zero with an ε₂ under 2, or under 5 if that zero is sharp. The strongest peak of energy loss can lie far higher. Over 8 eV ε₁ often grazes zero, so the plasmon can be many eV wide, and another zero could have counted. Its energy hasn't been tested against measurement."], "structure": {"cell": {"a": 5.714, "c": 4.625}, "sites": [["Pt", "6h", 0.8342, 0.6684, 0.25], ["Sn", "2c", "1/3", "2/3", 0.25]], "relaxed_in": "r²SCAN", "starting_structure": "a calculated one from the Alexandria database"}, "values": {"unscreened_plasma_energy_of_free_electrons_eV": 4.7, "least_unscreened_plasma_energy_over_polarisations_eV": 3.27, "polarisation_of_plasmon_and_onset": "along c", "lowest_plasmon_eV": 21.57, "interband_onset_eV": null, "reflectance_percent": {"450 nm": 57, "550 nm": 55, "633 nm": 54, "650 nm": 54}, "permittivity_at_633_nm": {"ε1": 5.8, "ε2": 20}, "interband_ε2": {"0.5 eV": 39, "0.75 eV": 32, "1 eV": 34, "1.25 eV": 28, "1.5 eV": 19, "2 eV": 20, "3 eV": 14, "5 eV": 7.4}, "colour_CIELAB": {"L*": 79, "a*": -2, "b*": -1, "C*": 2}, "sunlight_absorbed_by_an_opaque_piece_percent": 41, "daylight_through_a_10_nm_film_percent": 19, "width_of_hyperbolic_range_eV": 0.0, "absorption_of_a_small_sphere_in_water_um2_per_um3": {"400 to 700 nm": 14, "700 to 1350 nm": 4.9}, "mean_interband_ε2_from_800_to_2500_nm": 30}, "ground_state": {"method": "r²SCAN", "program": "dft", "energy_above_hull_meV_per_atom": 84, "magnetic_order": "none"}, "notes_on_the_results": {"notes": ["The free electrons' plasma energy is 4.70 eV (3.3 across c and 6.7 along c). The plasmon is given for light polarised along c, where the crystal conducts best. That polarisation's ε₁ first rises through zero at 4.11 eV, but with an ε₂ of 6.7 that is too damped to count as a plasmon. The lowest zero that is sharp, or has little loss, is the plasmon at 21.57 eV.", "Up to 8 eV, the mean ε₂ of the transitions between bands has local peaks of 26 at 2.4 eV and 9.1 at 5.9 eV. For light polarised along c, the ε₂ of the transitions between bands is already over 1 at 0.3 eV, the lowest energy that is looked at, so no onset is given. A clear window, in which it stays under 1 just above the plasmon, is looked for only where the plasmon lies under 5 eV.", "At 633 nm, by axis, ε is 13 + 22i across c and −7.6 + 17i along c. Depending on the polarisation, it reflects 50% across c and 61% along c, a contrast of 11 points.", "The absorption of a small sphere of it in water has no strong, clear peak between 0.5 and 5 eV, but rises to 45 μm² per μm³ by 5 eV. The sphere's plasmon needs ε₁ near −3.5 and a small ε₂.", "From 0.52 eV to 2.51 eV, ε₁ is negative for one polarisation and positive for another, and that is the widest of several such stretches. But to count as hyperbolic it has to be larger in size than ε₂ in both, and no such range is 0.05 eV wide. Within that stretch it comes nearest at 1.88 eV, where ε is 12 + 21i across c and −8.3 + 18i along c.", "The remaining notes are on the crystal's structure and ground state.", "The crystal lies 84 meV per atom above another structure of this formula, a measured one (COD 1523555) in space group Pm-3m."]}, "run_times": {"this_property": ["r²SCAN single point with independent-particle optics (8 atoms, 640 k-points, 140 bands, k·p interpolation between the k-points): 2.8 min on 4 vCPUs (Intel Xeon)."]}}